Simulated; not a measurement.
{"formula": "MgWO4", "space_group": "Pbcn", "property": "phonon spectrum", "method": {"name": "harmonic phonons by finite displacements in r²SCAN", "program": "The DFT code for the forces and phonopy 4.13 for the interpolation, with our own scripts for the force constants and sums", "known_error": "In our tests of r²SCAN on insulators without moments, the highest optical frequency at Γ, without any longitudinal shift, was typically 1.3% from the measured one (91 crystals) and the entropy at 298 K 1.2% (62), with nine in ten within about 6 and 4%, but one soft polar mode was 30% too low."}, "notes": ["The force constants are from frozen waves at 8 distinct wavevectors, on a superlattice that is at least 9 Å across.", "The LO–TO splitting is from Born charges and ε∞ found by perturbation theory with r²SCAN.", "On a superlattice under 10 Å across the displacements may be off by 5% or more, since it has few of the long waves on which they rest.", "The sums over the modes are given whether or not the crystal survives to each temperature, and leave out anharmonicity and thermal expansion.", "An instability between the calculated wavevectors could be missed, as could a weak one to a uniform strain.", "The Debye temperature is that of a Debye spectrum with the same mean frequency, and can lie far from the usual one, which rests on the sound waves.", "The dispersion's lines are in the reciprocal axes of the conventional cell, and run from Γ up to the wave that doubles the primitive cell. A point with * is interpolated, which is least sure for the lowest branches, and can make a real mode imaginary. At ζ = 0 the longitudinal modes have their shift for that direction. On a superlattice under 10 Å across, a low mode with * can be off by half or more, as one was in our test of HfVGe.", "Wavevectors q are in the reciprocal axes of the conventional cell.", "The values leave out spin–orbit coupling.", "The remaining notes are on the crystal's structure and ground state.", "In a wide-gap oxide of Ti, V, Nb, Ta, Mo or W, the gap in r²SCAN is typically 0 to 15% below the measured edge of absorption, by our tests."], "caution": "The crystal's structure or ground state is in some doubt; see the notes after the results.", "structure": {"cell": {"a": 4.691, "b": 5.733, "c": 9.952}, "sites": [["Mg", "4a", 0, 0, 0], ["W", "4c", 0, 0.3546, 0.25], ["O", "8d", 0.1941, 0.2765, 0.0953], ["O", "8d", 0.2425, 0.0484, 0.3258]], "relaxed_in": "r²SCAN", "starting_structure": "a calculated one from the Alexandria database"}, "values": {"has_imaginary_modes": false, "highest_frequency_cm-1": 946, "optical_frequencies_at_gamma_cm-1": [79, 87, 121, 128, 137, 155, 158, 162, 181, 187, 193, 193, 202, 202, 204, 214, 231, 232, 264, 274, 276, 279, 282, 297, 301, 303, 307, 312, 318, 324, 328, 340, 348, 359, 368, 374, 379, 380, 395, 397, 405, 407, 413, 428, 434, 448, 449, 461, 484, 494, 494, 497, 510, 639, 688, 701, 718, 719, 723, 735, 746, 751, 776, 800, 836, 847, 850, 945, 945], "frequencies_at_zone_boundary_cm-1": {"q = (0, 0, 1/2)": [52, 52, 57, 57, 96, 96, 141, 141, 142, 142, 175, 175, 187, 187, 197, 197, 212, 212, 231, 231, 243, 243, 272, 272, 280, 280, 296, 296, 312, 312, 316, 316, 329, 329, 351, 351, 370, 370, 385, 385, 389, 389, 406, 406, 410, 410, 441, 441, 441, 441, 487, 487, 496, 496, 501, 501, 671, 671, 711, 711, 729, 729, 764, 764, 775, 775, 841, 841, 854, 854, 945, 945], "q = (0, 1/2, 0)": [80, 80, 98, 98, 127, 127, 130, 130, 132, 132, 139, 139, 215, 215, 221, 221, 230, 230, 246, 246, 249, 249, 268, 268, 282, 282, 285, 285, 287, 287, 290, 290, 339, 339, 341, 341, 365, 365, 382, 382, 394, 394, 408, 408, 420, 420, 449, 449, 452, 452, 475, 475, 476, 476, 514, 514, 664, 664, 720, 720, 730, 730, 756, 756, 795, 795, 797, 797, 917, 917, 923, 923], "q = (1/2, 1/2, 0)": [91, 91, 109, 109, 117, 117, 144, 144, 145, 145, 173, 173, 177, 177, 200, 200, 216, 216, 244, 244, 249, 249, 266, 266, 268, 268, 292, 292, 300, 300, 307, 307, 341, 341, 346, 346, 359, 359, 391, 391, 409, 409, 411, 411, 428, 428, 439, 439, 442, 442, 465, 465, 468, 468, 499, 499, 689, 689, 699, 699, 734, 734, 755, 755, 756, 756, 789, 789, 919, 919, 921, 921], "q = (0, 1/2, 1/2)": [93, 93, 93, 93, 116, 116, 116, 116, 144, 144, 144, 144, 220, 220, 220, 220, 241, 241, 241, 241, 252, 252, 252, 252, 280, 280, 280, 280, 299, 299, 299, 299, 342, 342, 342, 342, 371, 371, 371, 371, 397, 397, 397, 397, 435, 435, 435, 435, 461, 461, 461, 461, 496, 496, 496, 496, 693, 693, 693, 693, 748, 748, 748, 748, 795, 795, 795, 795, 920, 920, 920, 920], "q = (1/2, 1/2, 1/2)": [100, 100, 100, 100, 132, 132, 132, 132, 157, 157, 157, 157, 201, 201, 201, 201, 212, 212, 212, 212, 263, 263, 263, 263, 284, 284, 284, 284, 304, 304, 304, 304, 343, 343, 343, 343, 381, 381, 381, 381, 406, 406, 406, 406, 428, 428, 428, 428, 448, 448, 448, 448, 488, 488, 488, 488, 708, 708, 708, 708, 725, 725, 725, 725, 782, 782, 782, 782, 920, 920, 920, 920], "q = (1/2, 0, 0)": [101, 101, 116, 116, 119, 119, 134, 134, 138, 138, 146, 146, 197, 197, 215, 215, 233, 233, 239, 239, 253, 253, 262, 262, 272, 272, 283, 283, 286, 286, 293, 293, 332, 332, 343, 343, 358, 358, 380, 380, 391, 391, 412, 412, 424, 424, 432, 432, 454, 454, 462, 462, 489, 489, 499, 499, 695, 695, 710, 710, 732, 732, 755, 755, 792, 792, 808, 808, 911, 911, 922, 922], "q = (1/2, 0, 1/2)": [106, 106, 106, 106, 130, 130, 130, 130, 143, 143, 143, 143, 210, 210, 210, 210, 230, 230, 230, 230, 257, 257, 257, 257, 278, 278, 278, 278, 292, 292, 292, 292, 333, 333, 333, 333, 365, 365, 365, 365, 400, 400, 400, 400, 435, 435, 435, 435, 457, 457, 457, 457, 494, 494, 494, 494, 704, 704, 704, 704, 742, 742, 742, 742, 801, 801, 801, 801, 916, 916, 916, 916]}, "dispersion_cm-1": {"(ζ, 0, 0)": {"ζ = 0": [0, 0, 0, 79, 87, 123, 128, 137, 155, 158, 162, 181, 187, 193, 193, 202, 202, 204, 216, 231, 264, 274, 276, 279, 282, 292, 301, 303, 307, 312, 318, 324, 328, 328, 340, 348, 368, 369, 374, 379, 380, 395, 397, 405, 407, 428, 434, 446, 448, 449, 461, 484, 494, 497, 510, 512, 639, 688, 707, 719, 723, 735, 746, 751, 776, 800, 836, 847, 850, 894, 945, 945], "ζ = 1/4*": [54, 62, 82, 94, 99, 116, 133, 137, 142, 156, 157, 162, 196, 199, 202, 207, 218, 223, 231, 245, 255, 260, 260, 272, 274, 284, 285, 288, 306, 308, 308, 308, 318, 339, 342, 343, 363, 365, 369, 377, 391, 398, 400, 410, 422, 426, 438, 443, 446, 456, 458, 475, 485, 491, 504, 509, 668, 690, 702, 724, 725, 737, 737, 764, 770, 800, 825, 833, 871, 905, 938, 938], "ζ = 1/2": [101, 101, 116, 116, 119, 119, 134, 134, 138, 138, 146, 146, 197, 197, 215, 215, 233, 233, 239, 239, 253, 253, 262, 262, 272, 272, 283, 283, 286, 286, 293, 293, 332, 332, 343, 343, 358, 358, 380, 380, 391, 391, 412, 412, 424, 424, 432, 432, 454, 454, 462, 462, 489, 489, 499, 499, 695, 695, 710, 710, 732, 732, 755, 755, 792, 792, 808, 808, 911, 911, 922, 922]}, "(0, ζ, 0)": {"ζ = 0": [0, 0, 0, 79, 87, 121, 128, 137, 155, 158, 162, 181, 187, 193, 196, 202, 202, 204, 214, 231, 232, 272, 274, 276, 282, 296, 297, 301, 303, 307, 312, 318, 324, 340, 348, 358, 359, 374, 379, 380, 384, 395, 397, 405, 407, 413, 428, 448, 449, 461, 475, 484, 494, 494, 497, 540, 639, 688, 701, 718, 719, 723, 735, 746, 776, 800, 836, 842, 850, 893, 945, 945], "ζ = 1/4*": [41, 49, 76, 90, 102, 123, 124, 127, 147, 150, 150, 176, 195, 202, 207, 210, 220, 222, 225, 230, 245, 270, 270, 271, 271, 288, 293, 294, 294, 301, 305, 307, 336, 338, 342, 352, 357, 375, 380, 386, 391, 394, 396, 404, 410, 423, 435, 442, 457, 458, 475, 479, 482, 492, 501, 531, 646, 681, 703, 721, 725, 734, 739, 753, 783, 788, 816, 833, 874, 904, 937, 943], "ζ = 1/2": [80, 80, 98, 98, 127, 127, 130, 130, 132, 132, 139, 139, 215, 215, 221, 221, 230, 230, 246, 246, 249, 249, 268, 268, 282, 282, 285, 285, 287, 287, 290, 290, 339, 339, 341, 341, 365, 365, 382, 382, 394, 394, 408, 408, 420, 420, 449, 449, 452, 452, 475, 475, 476, 476, 514, 514, 664, 664, 720, 720, 730, 730, 756, 756, 795, 795, 797, 797, 917, 917, 923, 923]}, "(0, 0, ζ)": {"ζ = 0": [0, 0, 0, 79, 87, 121, 128, 137, 155, 158, 162, 187, 187, 193, 193, 202, 204, 208, 214, 231, 232, 264, 274, 278, 279, 282, 297, 301, 303, 312, 318, 321, 324, 328, 348, 359, 368, 374, 378, 379, 380, 395, 397, 407, 413, 421, 428, 434, 449, 461, 484, 485, 494, 494, 497, 510, 639, 701, 718, 719, 723, 735, 746, 751, 776, 789, 836, 847, 850, 856, 945, 945], "ζ = 1/4*": [27, 30, 49, 72, 78, 126, 127, 133, 151, 154, 166, 183, 187, 190, 196, 199, 205, 214, 222, 231, 231, 266, 267, 276, 276, 282, 293, 305, 307, 308, 317, 319, 327, 329, 348, 356, 366, 374, 381, 381, 383, 399, 400, 401, 411, 418, 433, 435, 447, 452, 484, 492, 492, 495, 497, 508, 648, 697, 705, 717, 724, 737, 750, 762, 773, 785, 837, 844, 852, 855, 945, 945], "ζ = 1/2": [52, 52, 57, 57, 96, 96, 141, 141, 142, 142, 175, 175, 187, 187, 197, 197, 212, 212, 231, 231, 243, 243, 272, 272, 280, 280, 296, 296, 312, 312, 316, 316, 329, 329, 351, 351, 370, 370, 385, 385, 389, 389, 406, 406, 410, 410, 441, 441, 441, 441, 487, 487, 496, 496, 501, 501, 671, 671, 711, 711, 729, 729, 764, 764, 775, 775, 841, 841, 854, 854, 945, 945]}}, "density_of_states": {"bin_width_cm-1": 50, "percent_of_modes": [0, 4, 10, 5, 10, 12, 9, 8, 10, 9, 1, 0, 0, 3, 7, 5, 2, 1, 5]}, "mean_frequency_cm-1": 405, "mean_frequency_by_element_cm-1": {"Mg": 297, "W": 201, "O": 482}, "debye_temperature_of_the_mean_frequency_K": 776, "widest_gap_cm-1": 99, "branch_groups": [{"branches": 56, "range_cm-1": [0, 540], "kinetic_energy_percent": {"O": 59, "Mg": 21, "W": 20}}, {"branches": 16, "range_cm-1": [639, 946], "kinetic_energy_percent": {"O": 93}}], "zero_point_energy_meV_per_atom": 75.2, "vibrational_free_energy_meV_per_atom": {"50 K": 75, "100 K": 74, "200 K": 67, "298 K": 52, "600 K": -26, "1000 K": -183}, "vibrational_entropy_J_per_K_mol_atoms": {"50 K": 0.9, "100 K": 3.7, "200 K": 10.7, "298 K": 17.2, "600 K": 31.6, "1000 K": 43.6}, "isochoric_heat_capacity_J_per_K_mol_atoms": {"50 K": 2.1, "100 K": 6.6, "200 K": 14.0, "298 K": 18.0, "600 K": 22.6, "1000 K": 24.0}, "isochoric_specific_heat_at_298_K_J_per_g_K": 0.398, "mean_on_site_force_constant_N_per_m": {"Mg": 142, "W": 809, "O": 269}, "rms_displacement_along_one_axis_at_298_K_Å": {"Mg": 0.079, "W": 0.057, "O": 0.078}, "rms_displacement_along_one_axis_at_0_K_Å": {"Mg": 0.052, "W": 0.027, "O": 0.054}, "rms_displacement_by_axis_at_298_K_Å": {"Mg": {"a": 0.084, "b": 0.082, "c": 0.072}, "W": {"a": 0.058, "b": 0.058, "c": 0.054}, "O": {"a": 0.081, "b": 0.079, "c": 0.073}}}, "measured": ["Measured on MgWO4 (P2/c): heat capacity 109.89 J/(mol K), or 18.315 J/(K·mol of atoms) (298 K).", "Measured on MgWO4 (monoclinic, P2/c): heat capacity 109.14 J/(mol K) (298.15 K).", "Measured on MgWO4 (monoclinic, P2/c): heat capacity 109.14 J/(mol K), or 18.19 J/(K·mol of atoms) (298.15 K).", "Measured on MgWO4 (wolframite, P2/c): highest zone-centre phonon 916.8 cm⁻¹ (single crystal, Raman scattering).", "Measured on MgWO4 (wolframite, P2/c): highest zone-centre phonon 916.8 cm⁻¹ (298 K, highest Raman-active mode, Ag; infrared modes not listed, Raman spectroscopy).", "Measured on MgWO4 (monoclinic, P2/c): standard entropy 101.2 J/(mol K), or 16.87 J/(K·mol of atoms) (298 K).", "Measured on MgWO4 (P2/c): standard entropy 101.12 J/(mol K) (298 K)."], "ground_state": {"method": "r²SCAN", "program": "dft", "energy_above_hull_meV_per_atom": 49, "magnetic_order": "none"}, "notes_on_the_results": {"notes": ["The optical frequencies at Γ are without the shift of the longitudinal modes, which takes none above the highest.", "The zone's boundary is listed only where a wave doubles the cell. The softest mode there has 74% of its kinetic energy on W and 21% on O, and moves the atoms mostly along b.", "The remaining notes are on the crystal's structure and ground state.", "The crystal lies 49 meV per atom above another structure of this formula, a measured one (COD 9013903) in space group P2/c."]}, "run_times": {"this_property": ["r²SCAN single point (24 atoms, 64 k-points): 21 s on 4 vCPUs (AMD EPYC).", "r²SCAN single point, 88 runs: from 10 s (24 atoms, 64 k-points) to 30 s (48 atoms, 32 k-points) on 16 vCPUs (AMD EPYC), summing to 31 min.", "r²SCAN DFPT permittivity and Born charges with their ground state (24 atoms, 36 k-points, further k-points of its own for the field's response): 17 s on 16 vCPUs (AMD EPYC).", "phonopy, phonon spectrum and thermal properties from given force constants (24 atoms): 5 s on 4 vCPUs (AMD EPYC).", "phonopy, phonon density of states from given force constants (24 atoms): 3 s on 4 vCPUs (AMD EPYC).", "phonopy, phonon dispersion from given force constants (24 atoms): 2 s on 4 vCPUs (AMD EPYC).", "Together these used 8.5 vCPU-hours."]}}